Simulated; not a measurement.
{"formula": "Rb2CuBrCl3", "space_group": "Aea2", "property": "relaxed structure and formation energy", "method": {"name": "r²SCAN+rVV10", "program": "dft"}, "notes": ["A learned potential took the relaxation's first steps, and DFT finished it. No distortion of lower symmetry was looked for, except any that an order of spins or orbitals brings, so the crystal may be unstable against one.", "The hull is built from a list of measured and predicted phases of these elements, in the same method. Most of those were relaxed by a learned potential and then loosely by DFT, which in a few left the potential's cell as it was.", "In our tests the cohesive energies of 22 transition metals missed by 0.4 eV per atom on average, and a compound carries its elements' errors in proportion.", "A label such as Rb1 counts that element's sites, in the structure's order.", "The formation energy is relative to bcc Rb, fcc Cu, solid Br₂ and Cl₂ molecules.", "Our list of phases has no other structure of this formula, so none was compared.", "The relaxed crystal is itself among the listed phases, one from the Materials Project.", "Its gap is called direct or indirect in the zone of the magnetic cell, which is twice as large as the crystal's primitive cell and folds its bands.", "Without a U, the gap in r²SCAN+rVV10 of a compound with moments on an open d shell can be several times too narrow.", "r²SCAN+rVV10 can choose the wrong magnetic order, or give one to a crystal that really has none."], "caution": "Some of these results are doubtful; see the notes after them.", "values": {"formation_energy_eV_per_atom": -1.61, "energy_above_hull_meV_per_atom": 2, "cohesive_energy_eV_per_atom": 3.21, "band_gap_eV": 0.74, "gap_is_direct": false, "least_direct_gap_eV": 0.82, "density_g_per_cm3": 3.5, "volume_Å3_per_atom": 28.51, "magnetic_order": "antiferromagnetic", "kind_of_order_is_decided_in_this_method": false, "net_moment_μB_per_formula_unit": 0.0, "dimensions_of_bonding": 3, "is_polar": true, "nearest_neighbours_Å": {"Cu–Cl": 2.27, "Cu–Br": 2.54, "Rb–Cl": 3.3}, "neighbours": {"Rb1": "8 Cl (4 at 3.30 and 4 at 3.55 Å) and 1 Br at 3.34 Å", "Rb2": "5 Cl (1 at 3.34 and 4 at 3.36 Å) and 4 Br at 3.55 Å", "Cu": "5 Cl (2 at 2.27, 1 at 2.36 and 2 at 2.74 Å) and 1 Br at 2.54 Å [CuCl₅Br octahedron, uneven bonds]", "Br": "1 Cu at 2.54 Å and 5 Rb (1 at 3.34 and 4 at 3.55 Å)", "Cl1": "1 Cu at 2.36 Å and 5 Rb (1 at 3.34 and 4 at 3.55 Å)", "Cl2": "2 Cu at 2.27 and 2.74 Å (178° apart) and 4 Rb (2 at 3.30 and 2 at 3.36 Å)"}, "lowest_mixture_of_other_formulas": [{"formula": "Rb2CuCl4", "space_group": "Cmce", "share_of_atoms": 0.5, "formation_energy_eV_per_atom": -1.693, "structure_is_from": "the Materials Project"}, {"formula": "Rb2CuBr2Cl2", "space_group": "Cmce", "share_of_atoms": 0.5, "formation_energy_eV_per_atom": -1.53, "structure_is_from": "the Materials Project"}], "energy_above_that_mixture_meV_per_atom": 2}, "structure": {"cell": {"a": 7.079, "b": 7.079, "c": 15.933}, "sites": [["Rb", "4a", 0, 0, 0], ["Rb", "4a", 0, 0, 0.274], ["Cu", "4a", 0, 0, 0.6312], ["Br", "4a", 0, 0, 0.7904], ["Cl", "4a", 0, 0, 0.4833], ["Cl", "8b", 0.2263, 0.2263, 0.634]], "relaxed_in": "r²SCAN+rVV10", "before_relaxation": {"source": "a calculated one from the Materials Project", "space_group": "Aea2", "cell": {"a": 7.306, "b": 7.3, "c": 16.218}, "sites": [["Rb", "4a", 0, 0, 0], ["Rb", "4a", 0, 0, 0.2706], ["Cu", "4a", 0, 0, 0.63], ["Br", "4a", 0, 0, 0.7874], ["Cl", "4a", 0, 0, 0.4848], ["Cl", "8b", 0.219, 0.2197, 0.6329]]}}, "notes_on_the_results": {"notes": ["Through its 1 Br and 5 Cl, Cu shares corners with 4 Cu (Cu–Cl–Cu 178°). That count leaves out Rb.", "The magnetic order is undecided, since the lowest states are too close to rank with confidence."], "on_the_method": {"known_error": "On compounds with a large volume per atom in our tests, it missed measured formation enthalpies by 0.06 eV per atom and volumes by 1.7% on average. Its competing phases and elements may have used any of our builds. Put on one zero, their energies agreed within 0.13 meV per atom in nine of ten, but about one magnetic run in fifty ended in another state."}}, "run_times": {"relaxation_and_ground_state": ["r²SCAN+rVV10 single point, 4 runs (14 atoms): from 22 s (48 k-points, light settings) to 38 s (48 k-points, spin-polarised, light settings) on 4 vCPUs (Intel Xeon), summing to 2.1 min.", "r²SCAN+rVV10 single point, 12 runs (spin-polarised): from 12 s (14 atoms, 4×4×4 k-mesh, light settings) to 51 s (56 atoms, 16 k-points, light settings) on 16 vCPUs (Intel Xeon), summing to 5.8 min.", "r²SCAN+rVV10 relaxation (14 atoms, 48 k-points, spin-polarised, 5 steps): 31 s on 16 vCPUs (Intel Xeon).", "r²SCAN+rVV10 single point with band energies, 3 runs (28 atoms, 60 k-points, spin-polarised): from 71 s (bands at 8 k-points) to 2.4 min (bands at 38 k-points) on 16 vCPUs, summing to 4.8 min.", "Together these used 3.1 vCPU-hours."]}}